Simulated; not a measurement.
{"step": "AlH3(N(CH3)3)* → AlH2(N(CH3)3)* + H*", "covered_by": "dmap*, 4 in the cell, or 2.4 a nm²", "abbreviations": {"dmap": "1-dimethylamino-2-propoxide, C5H12NO"}, "face": "NiAl(110)", "about": "Part of a network of reactions for the thermal atomic layer deposition of NiAl on itself. The slab was cut from the crystal at rev-vdW-DF2's lattice (a = 2.881 Å), and is 6.2 Å thick, with its lowest 50% of atoms held and Al and Ni outermost. In rev-vdW-DF2 it had the lowest surface energy of 8 endings of 5 low-index faces that aren't polar, each in its smallest cell, at chemical potentials midway between those of the film's equilibria with its two neighbouring solids. In rev-vdW-DF2's tests of this slab with Cl, CO and an adatom, a finer k-mesh than the energies' moved an energy of adsorption by up to 0.02 eV (1.2%), a wider cell (where the site was the same) by 0.01 eV (1.1%), and more held layers by 0.04 eV (2.9%), where the percentages are of those energies' mean size.", "method": "Plane-wave PAW DFT in our DFT code. rev-vdW-DF2 made the structures and vibrations, from starts that learned potentials proposed, and r²SCAN+rVV10, optB88-vdW and RPBE are single points on those structures. optB88-vdW is close kin to rev-vdW-DF2, so their agreement shows little. RPBE has no dispersion, so it binds large fragments too weakly, to the slab and to each other. A star marks what is adsorbed. Energies are electronic, with no zero-point energy unless they say so. PET-MAD ran with D3 dispersion. The slab is Al56Ni56, with its lowest 56 atoms held, in a cell of 1.64 nm² by 25 Å, with a dipole correction. Its k-mesh is 2×2 shifted for structures and 3×3 for energies, which are extrapolated from a Gaussian smearing of 0.2 eV. Each energy had a search for lower electronic states. rev-vdW-DF2's also tested for a magnet, and the other methods have spin only where it found one. In a bond or a structure the slab's atoms are marked (s) and the layer's (l), and z is from the slab's highest atom under the layer alone. Atoms count as bonded within 1.22 times the sum of their covalent radii plus 0.1 Å, and hollows of different stacking aren't told apart. Wavenumbers are with the slab held still, so by the reduced mass the stretch of a bond to one of its atoms is too low, by up to about half where that atom is much the lighter. The layer is held still too, so the stretch of a heavy atom's bond to one of its light atoms can be several times too low. The layer's copies are spectators, and whatever the equation names is added to them. Every structure has that same count, which stay whole on the slab but are arranged anew, and its energy is taken against the layer alone, as its own search arranged it, which needn't be the lowest way. What is added can squeeze the spectators into the rest of a small cell, which can cost more than on a wide face at this coverage. Only a metal atom that is added, bare or in a complex, may bond to spectators, and not if one of its ligands is their like. Any other bond to one counts as another species, and so as another step. Whether such a layer would form, or last at a process's temperature, isn't tested here. Each reactant and product is at its lowest found, in a cell of its own with the whole layer. But AlH3(N(CH3)3)* was sought by landing the free molecule, so a lower form may lie behind a barrier. A path may pass through such a form, and the values still count from the given one.", "the_layer_alone_in_rev-vdW-DF2": {"copies_by_their_bonds": {"N to 1 Al; O to 1 Al and 1 Ni": 2, "N to 1 Al; O to 1 Al": 1, "O to 2 Al": 1}}, "search": "The learned potential PET-MAD began 18 scans and 40 guesses with the bonds half made, tried tops in 80 further arrangements of the spectators, and refined the lowest. DFT tried 3 of its lowest paths, and a lower one may exist. Moves between sites, of the spectators too, are taken to be faster than the step.", "known_errors": ["Against 15 barriers of small molecules on Ru, Rh, Ir and NiAl, derived from measurements (three are those of functionals that match molecular beams, one of them RPBE), the mean absolute error was 0.41 eV (46% of the mean size) in rev-vdW-DF2, 0.50 (55%) in r²SCAN+rVV10, 0.35 (39%) in optB88-vdW and 0.16 (18%) in RPBE. On average rev-vdW-DF2 put the 7 from the gas 0.56 eV (77%) too low, the 5 splittings on the surface 0.29 eV (31%) too low and the 3 recombinations 0.28 eV (22%) too high. In rev-vdW-DF2, 29 differences between them of over 0.2 eV (0.87 on average) were 58% off, and 86% had the right sign. So rev-vdW-DF2 missed our pass mark (0.2 eV and 25%, with differences under 50% off and 85% right in sign). RPBE met it. Trends between faces are barely tested. No measured case had a halogen, a precursor or a large ligand, or was on Mo or a silicide.", "In all 26 whole reactions that were checked against tabulated enthalpies (of metal halides, carbonyls and RuO₄), all four methods put the way from the gaseous precursor to the film too far uphill, by a mean 1.6 to 1.9 eV a molecule (47% to 57% of the mean size). Their spread doesn't show this error, and how it's shared among the steps is unknown.", "That check is of clean faces. Among spectators only two values were checked, water's binding among O on Ru and CO's barrier to burning among O on Rh (with 0.44 of a layer, against the measured 0.5), and the mean absolute error was 0.18 eV (20% of the mean size) in rev-vdW-DF2, 0.33 (37%) in r²SCAN+rVV10, 0.18 (21%) in optB88-vdW and 0.27 (30%) in RPBE. These are too few for a pass.", "A lower arrangement may exist. A fragment that is no step's reactant has seldom had such a start.", "Of 161 random states and tops on covered faces, a search twice as long from another seed found one lower by over 0.1 eV for 29 (18%), by 1.12 eV at most, and only a higher one for 25. It found one for 1 of the 2 that had none.", "In 14 random cases with no spin in the narrower cells, VASP's r²SCAN+rVV10 gave the saddles' heights over their two ends within 0.008 eV of this program's on average (1.0% of their mean size), and 0.04 eV at worst."], "outcome": "The top is a saddle that was converged on DFT's forces, with a negative curvature along its mode. DFT relaxations from its two sides gave the structures before and after it. Those could stop at 0.05 eV/Å, so either may be a shelf and no true minimum.", "top_above_the_reactants_eV": {"covered": {"rev-vdW-DF2": 0.1, "r²SCAN+rVV10": 0.11, "optB88-vdW": 0.11, "RPBE": 0.07, "range": "0.04 eV, of values near zero (0.01 eV without RPBE)"}, "clean": {"rev-vdW-DF2": 0.1, "r²SCAN+rVV10": 0.09, "optB88-vdW": 0.12, "RPBE": 0.1}}, "top_above_the_free_molecule_eV": {"covered": {"rev-vdW-DF2": -1.64, "r²SCAN+rVV10": -1.97, "optB88-vdW": -1.66, "RPBE": -0.91, "range": "1.06 eV, 69% of their mean size (0.33 eV without RPBE)", "signs": "agree"}, "clean": {"rev-vdW-DF2": -1.85, "r²SCAN+rVV10": -2.26, "optB88-vdW": -1.71, "RPBE": -0.95}}, "rise_of_the_top_from_the_clean_face_eV": {"rev-vdW-DF2": 0.21, "r²SCAN+rVV10": 0.29, "optB88-vdW": 0.05, "RPBE": 0.04, "range": "0.25 eV, 169% of their mean size (0.24 eV without RPBE)", "signs": "agree"}, "rates": {"about": "By transition-state theory, at kT/h over the highest in free energy of the top and the two sides, with no tunnelling, diffusion or count of equivalent paths. Where two fragments meet, a constant is per site, and is to be multiplied by both coverages. The adsorbate's atoms vibrate harmonically on a rigid slab, with imaginary modes and those under 50 cm⁻¹ raised to that, which understates the entropy of what is loosely bound. They leave out the layer's own vibrations and the entropy of its arrangements. The products apart have no energy here, so no rise to them is counted.", "°C": [200, 300, 400], "forward": {"rev-vdW-DF2_zero_point_change_to_the_top_eV": -0.05, "rev-vdW-DF2_prefactor_over_the_top_at_300_°C_per_s": "1.2e+13", "log10_rate_constant_per_s": {"rev-vdW-DF2": [12.5, 12.7, 12.8], "r²SCAN+rVV10": [12.3, 12.5, 12.6], "optB88-vdW": [12.3, 12.5, 12.7], "RPBE": [12.8, 12.9, 12.9], "range": [0.5, 0.4, 0.3], "range_without_RPBE": [0.2, 0.2, 0.2]}}, "from_the_gas": {"about": "Of an ideal gas that is trapped at every collision, and then either leaves or takes this step, on 15 sites a nm². It assumes a free way to where the path begins, which may be a ready hole in the layer, so the real chance may be orders of magnitude lower.", "collisions_per_site_and_s_at_10_Pa": [8600.0, 7800.0, 7200.0], "log10_chance_per_collision_if_the_way_in_is_free": {"rev-vdW-DF2": [0.0, 0.0, 0.0], "r²SCAN+rVV10": [0.0, 0.0, 0.0], "optB88-vdW": [0.0, 0.0, 0.0], "RPBE": [0.0, 0.0, 0.0], "range": [0.0, 0.0, 0.0], "range_without_RPBE": [0.0, 0.0, 0.0]}}}, "in_rev-vdW-DF2": {"apart": {"AlH3(N(CH3)3)*": "Al to 2 Al and 2 Ni; H to 1 Ni (×2); H to 1 Al", "H*": "H to 2 Ni"}, "along_the_path": {"before": {"eV_against_the_top_on_the_structures_mesh": -0.09, "parting_Al1–H15_Å": 1.86, "bonded": "Al to 2 Al and 2 Ni; H to 1 Ni (×2); H to 1 Al"}, "top": {"eV_against_the_top_on_the_structures_mesh": 0.0, "parting_Al1–H15_Å": 2.43, "bonded": "Al to 2 Al and 2 Ni; H to 1 Ni (×2); H to 1 Al"}, "after": {"eV_against_the_top_on_the_structures_mesh": -0.12, "parting_Al1–H15_Å": 3.02, "bonded": "Al to 2 Al and 2 Ni; H to 2 Ni; H to 1 Ni; H to 1 Al"}}, "at_the_top": {"bonds_to_the_slab_Å": {"Al1–Ni(s)": [2.33, 2.35], "Al1–Al(s)": [2.6, 2.85], "H15–Ni(s)": [1.52], "H16–Ni(s)": [1.54], "H17–Al(s)": [1.81]}, "own_bonds_Å": {"Al1–N6": 2.0, "C2–N6": 1.49, "N6–C7": 1.49, "N6–C11": 1.49, "Al1–H16": 1.83, "Al1–H17": 1.71}, "bader_charge_e": 0.39, "bader_charges_e": {"Al1": 1.94, "C2": 0.28, "N6": -1.16, "C7": 0.25, "C11": 0.26}, "work_function_eV": {"the_layer_alone": 2.76, "with_it": 2.91}, "wavenumbers_cm-1": "474i 92 101 125 148 157 171 231 266 275 301 311 383 403 412 422 476 538 661 804 933 970 981 1037 1075 1090 1101 1220 1224 1230 1377 1390 1393 1411 1416 1428 1435 1444 1452 1462 1724 1775 2912 2921 2928 2996 3029 3030 3035 3057 3067", "to_the_nearest_spectators_Å": ["H13–H(l) 1.99", "H8–H(l) 2.00", "H9–O(l) 2.26"], "structure_Å": "Al1 0.00 0.00 1.15; C2 0.92 0.86 3.73; H3 1.85 1.15 3.22; H4 1.11 0.67 4.80; H5 0.21 1.69 3.61; N6 0.35 -0.35 3.09; C7 1.26 -1.52 3.25; H8 2.23 -1.31 2.77; H9 0.79 -2.39 2.78; H10 1.43 -1.71 4.33; C11 -0.96 -0.67 3.73; H12 -1.39 -1.55 3.23; H13 -1.64 0.18 3.59; H14 -0.81 -0.87 4.80; H15 2.02 1.28 0.68; H16 -1.40 -1.16 0.93; H17 -0.99 1.39 1.32; Al(s) -1.22 1.64 -0.46; Al(s) 1.33 -1.89 -0.52; Ni(s) 1.42 0.65 -0.57; Ni(s) -1.11 -1.14 -0.58; H(l) -2.99 1.63 3.47; H(l) 3.65 0.08 2.58; O(l) -0.87 -3.54 1.76"}}, "notes": ["Some of the clean face's values are from a cell of another width."], "doubts": ["The barrier to getting through the layer from the gas has no estimate here, and may be what limits this step."], "run_times": ["a search for a fragment's layers with the learned potential PET-MAD (283 atoms): 6,608 s on 16 vCPUs (AMD EPYC).", "anneals by molecular dynamics, and relaxations with a learned potential, and not DFT (188 atoms): 114 s on one shared H100.", "relaxations with a learned potential, and not DFT (188 atoms): 2 s on one shared H100.", "rev-vdW-DF2 relaxation of a slab in our DFT code, 4 runs (188 atoms): 220 to 413 s each on 16 vCPUs (AMD EPYC).", "rev-vdW-DF2 single point on a slab in our DFT code, with a search for lower electronic states, 3 runs (188 atoms): 45 to 2,565 s each on 16 vCPUs (AMD EPYC, Intel Xeon).", "a search for a fragment's poses with the learned potential PET-MAD (129 atoms): 1,494 s on 16 vCPUs (Intel Xeon).", "a search for a step's saddles with the learned potential PET-MAD, 2 runs (129 to 205 atoms): 908 to 2,369 s each on 16 vCPUs (AMD EPYC, Intel Xeon).", "a search for a fragment's poses among spectators with the learned potential PET-MAD (205 atoms): 3,043 s on 16 vCPUs (Intel Xeon).", "rev-vdW-DF2 search for a saddle and its ends in our DFT code, with the learned potential PET-MAD choosing the steps (205 atoms): 2,879 s on 16 vCPUs (Intel Xeon).", "r²SCAN+rVV10 single point on a slab in our DFT code, with a search for lower electronic states (188 atoms): 703 s on 16 vCPUs (Intel Xeon).", "optB88-vdW single point on a slab in our DFT code, with a search for lower electronic states (188 atoms): 238 s on 16 vCPUs (Intel Xeon).", "RPBE single point on a slab in our DFT code, with a search for lower electronic states (188 atoms): 100 s on 16 vCPUs (AMD EPYC).", "rev-vdW-DF2 single point on a slab in our DFT code, with a search for lower electronic states (205 atoms): 220 s on 32 vCPUs (AMD EPYC).", "r²SCAN+rVV10 single point on a slab in our DFT code, with a search for lower electronic states (205 atoms): 187 s on 32 vCPUs (AMD EPYC).", "optB88-vdW single point on a slab in our DFT code, with a search for lower electronic states (205 atoms): 52 s on 32 vCPUs (AMD EPYC).", "RPBE single point on a slab in our DFT code, with a search for lower electronic states (205 atoms): 41 s on 32 vCPUs (AMD EPYC).", "rev-vdW-DF2 force constants of an adsorbate by finite differences in our DFT code, 3 runs (205 atoms): 1,029 to 1,826 s each on 16 vCPUs (AMD EPYC, Intel Xeon)."]}